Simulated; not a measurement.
{"molecule": "NbF5(py)", "what": "The cross section and rate for the ionisation of pentafluoro(pyridine)niobium by electrons, with its polarisability, in the gas", "formula": "C5H5F5NNb", "ligands": {"py": "pyridine"}, "about": "Each species is calculated as one molecule in vacuum, in its lowest form found. Molecules are chosen to fill series, and some have never been made.", "series": ["The ions of NbF5L (L neutral), in the gas"], "method": {"structure": "The lowest form found of the neutral, a singlet, from starts that the learned potential OrbMol-v2 proposed. It was relaxed in ωB97X-D3(BJ), in PySCF.", "cross_section": "The binary-encounter-Bethe (BEB) model of Kim and Rudd (Phys. Rev. A 50, 3954), a formula with no fitted constant, on the binding and kinetic energies of Hartree–Fock orbitals from PySCF 2.15.1. Those are in def2-TZVP. The level with the largest share (100%) of the orbital that ωB97X-D3(BJ)'s ion lacks is moved to ωB97M-V's vertical ionisation energy, as is any that lies above that, and the others keep Hartree–Fock's energies, which are often too deep. The rates depend strongly on those levels, so they're rougher than the peak. It's the total over all the ions that a collision gives, but leaves out excitation followed by autoionisation. Orbitals of like energies are listed together. Atoms beyond Ne have that basis uncontracted, and SBKJC core potentials, after Huo and Kim (Chem. Phys. Lett. 319, 576). Ionisation from those cores is left out.", "on_G₀W₀'s_levels": "The same sum, on ωB97X-D3(BJ)'s orbitals in that basis, with their binding energies from PySCF's G₀W₀ (density-fitted, by analytic continuation), and with no level moved. Each estimates a band of the photoelectron spectrum, without spin–orbit coupling, though beyond about 20 eV a real band often breaks up into satellites. Levels that DFT puts deeper than 40 eV only keep DFT's energies, and are marked so. A level's make-up is Löwdin's, in the free atoms' orbitals.", "dipole_and_polarisability": "ωB97M-V without its VV10 term, in PySCF, with all electrons in x2c-TZVPPall and diffuse functions. The polarisability is the electronic part alone, from the dipole in small static fields."}, "checks_against_measurements": ["On 1 measured peak cross section of a transition metal's compound, BEB on Hartree–Fock's levels is off by 0.30 Å² (2.0%), but that is too few to judge. BEB on G₀W₀'s levels is off by 9.7%.", "The rates, and the cross sections away from the peak, aren't checked.", "On 23 measured first photoelectron bands of transition metals' compounds (mostly closed shells), G₀W₀ is off by a mean of 0.25 eV (2.6%) and at most 0.7 eV, which passes the limit of 5% that was set beforehand. Their deeper levels aren't checked.", "On 16 measured polarisabilities (of hydrides, halides, three metallocenes and OsO4), ωB97M-V is off by a mean of 0.31 Å³ (3.6%), which passes the limit of 6% that was set beforehand, as do its trends. It had no case like this one, so this counts as unchecked."], "vertical_ionisation_energy_eV": {"ωB97M-V": 10.61, "PBE0-D3(BJ)": 10.59, "r²SCAN-D4": 10.52, "B2GP-PLYP-D3(BJ)": 10.7}, "Hartree–Fock_orbitals_[binding_eV,kinetic_eV,electrons]": [[10.6, 29.0, 2, "moved to the ionisation energy"], [11.9, 33.1, 2], [13.9, 49.4, 2], [15.3, 39.2, 2], [16.1, 39.3, 2], [16.4, 89.4, 2], [16.7, 57.8, 2], [17.0, 77.0, 2], [17.0, 83.9, 8], [17.4, 69.1, 2], [17.6, 80.0, 2], [17.7, 59.6, 2], [17.8, 66.6, 2], [18.7, 58.9, 4], [18.9, 71.1, 4], [19.2, 65.8, 2], [19.5, 44.7, 2], [19.8, 76.0, 4], [21.1, 31.4, 2], [24.7, 42.4, 4], [29.5, 44.1, 2], [30.9, 44.3, 2], [36.0, 49.8, 2], [41.1, 106.7, 4], [42.4, 104.7, 6], [51.7, 48.5, 6], [80.8, 31.4, 2], [307.6, 435.9, 10], [425.6, 601.9, 2], [715.2, 1013.4, 10]], "BEB_cross_section_Å²": {"12 eV": 0.179, "15 eV": 0.849, "20 eV": 3.05, "30 eV": 8.74, "50 eV": 14.8, "70 eV": 17.1, "100 eV": 18.0, "200 eV": 15.9, "500 eV": 10.2, "1000 eV": 6.4}, "its_peak": {"eV": 102, "Å²": 18.0}, "BEB_rate_coefficient_for_Maxwellian_electrons_m³_per_s": {"kT = 2 eV": {"value": 1.4e-16, "with_the_methods'_highest_and_lowest_ionisation_energies": [1.3e-16, 1.4e-16]}, "kT = 3 eV": {"value": 1.4e-15, "with_the_methods'_highest_and_lowest_ionisation_energies": [1.4e-15, 1.5e-15]}, "kT = 5 eV": {"value": 1.2e-14, "with_the_methods'_highest_and_lowest_ionisation_energies": [1.2e-14, 1.2e-14]}, "kT = 10 eV": {"value": 8.4e-14, "with_the_methods'_highest_and_lowest_ionisation_energies": [8.4e-14, 8.5e-14]}}, "on_G₀W₀'s_levels": {"G₀W₀_levels_[binding_eV,kinetic_eV,electrons,make-up]": [[10.7, 31.5, 2, "97% C 2p"], [11.6, 36.8, 2, "67% C 2p, 28% N 2p"], [12.3, 54.2, 2, "41% N 2p, 27% C 2p"], [13.7, 92.0, 2, "100% F 2p"], [14.0, 53.8, 2, "45% C 2p, 27% F 2p"], [14.3, 85.7, 8, "95% F 2p"], [14.5, 76.2, 4, "78% F 2p"], [14.8, 82.3, 4, "94% F 2p"], [15.1, 46.0, 2, "43% C 2p, 28% F 2p"], [15.5, 68.1, 2, "60% F 2p, 21% C 2p"], [15.9, 48.2, 2, "48% C 2p, 28% F 2p"], [16.0, 68.4, 2, "65% F 2p"], [16.3, 62.0, 6, "60% F 2p"], [17.0, 65.6, 4, "54% F 2p"], [17.1, 55.9, 2, "37% F 2p, 20% C 2p"], [17.4, 42.9, 2, "73% C 2p"], [19.0, 29.2, 2, "49% C 2p, 23% H 1s"], [21.7, 43.2, 4, "42% C 2p, 29% C 2s"], [25.4, 45.1, 2, "59% C 2s"], [26.3, 45.5, 2, "55% C 2s, 26% C 2p"], [30.4, 50.5, 2, "38% N 2s, 33% C 2s"], [35.0, 109.7, 4, "93% F 2s"], [35.9, 106.2, 6, "86% F 2s"], [45.5, 46.7, 6, "92% Nb 4p", "DFT's"], [70.5, 31.3, 2, "97% Nb 4s", "DFT's"], [281.4, 435.4, 10, "99% C 1s", "DFT's"], [394.1, 601.3, 2, "100% N 1s", "DFT's"], [673.5, 1012.9, 10, "100% F 1s", "DFT's"]], "BEB_cross_section_Å²": {"12 eV": 0.181, "15 eV": 1.14, "20 eV": 5.02, "30 eV": 11.9, "50 eV": 18.7, "70 eV": 21.2, "100 eV": 21.9, "200 eV": 19.0, "500 eV": 12.0, "1000 eV": 7.49}, "its_peak": {"eV": 96, "Å²": 21.9}, "BEB_rate_coefficient_for_Maxwellian_electrons_m³_per_s": {"kT = 2 eV": 1.9e-16, "kT = 3 eV": 2.1e-15, "kT = 5 eV": 1.8e-14, "kT = 10 eV": 1.2e-13}, "agreement": "Its first level, at 10.71 eV, is 1% above ωB97M-V's vertical ionisation energy. Its peak is 22% above that on Hartree–Fock's levels, and its rate at kT = 3 eV is 47% above theirs."}, "in_ωB97M-V": {"dipole_moment_D": 6.91, "mean_polarisability_Å³": 15.5}, "atoms_in_ωB97X-D3(BJ)_Å": "Nb 0.000 0.000 0.000; F -0.116 -0.729 -1.726; F -0.229 -1.719 0.716; F 0.757 1.536 -0.765; F -1.739 0.602 0.159; F 0.632 0.551 1.679; C 2.842 -0.590 -1.348; C 4.151 -1.029 -1.508; C 4.785 -1.652 -0.433; C 4.085 -1.814 0.763; C 2.778 -1.347 0.840; N 2.177 -0.750 -0.197; H 2.297 -0.096 -2.154; H 4.660 -0.881 -2.463; H 5.814 -2.009 -0.526; H 4.541 -2.295 1.630; H 2.183 -1.445 1.750", "run_times": ["ωB97X-D3(BJ) relaxations of a neutral species, with its vibrations, and its single points in four functionals and with spin–orbit coupling, and its ions at that structure, its Hartree–Fock orbitals and its dipole in small fields, in PySCF (17 atoms): 1,286 s on 16 vCPUs (AMD EPYC).", "ωB97X-D3(BJ) single points of a neutral and its cation, with the neutral's Hartree–Fock orbitals and G0W0 levels, in PySCF (17 atoms): 345 s on 16 vCPUs (AMD EPYC)."]}